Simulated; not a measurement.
{"formula": "AgMn(IO3)4", "space_group": "P-1", "property": "altermagnetism and spin splitting", "method": {"name": "r²SCAN+rVV10", "program": "dft", "known_error": "Its classing of a given order agreed with a second analysis for all 137 antiferromagnets in our tests, so it is as sure as the calculated order and structure."}, "notes": ["The values leave out spin–orbit coupling.", "The remaining notes are on the crystal's structure and ground state.", "Without a U, the gap in r²SCAN+rVV10 of a compound with moments on an open d shell can be several times too narrow.", "r²SCAN+rVV10 can choose the wrong magnetic order, or give one to a crystal that really has none."], "values": {"is_altermagnet": false, "largest_spin_moment_within_a_sphere_μB": 3.25}, "structure": {"cell": {"a": 6.995, "b": 7.587, "c": 10.173, "alpha": 89.86, "beta": 103.11, "gamma": 100.49}, "sites": [["Ag", "2i", 0.1072, 0.1463, 0.4189], ["Mn", "2i", 0.4184, 0.0062, 0.7237], ["I", "2i", 0.1541, 0.3146, 0.7522], ["I", "2i", 0.2403, 0.7692, 0.0156], ["I", "2i", 0.2922, 0.2755, 0.1412], ["I", "2i", 0.3515, 0.6599, 0.4917], ["O", "2i", 0.0628, 0.2851, 0.194], ["O", "2i", 0.1032, 0.7192, 0.238], ["O", "2i", 0.1151, 0.3892, 0.5795], ["O", "2i", 0.1594, 0.0792, 0.7013], ["O", "2i", 0.1832, 0.1527, 0.981], ["O", "2i", 0.2185, 0.5301, 0.9922], ["O", "2i", 0.2666, 0.8118, 0.6002], ["O", "2i", 0.3343, 0.0753, 0.2461], ["O", "2i", 0.3793, 0.831, 0.8865], ["O", "2i", 0.4573, 0.1737, 0.5562], ["O", "2i", 0.4667, 0.7875, 0.1579], ["O", "2i", 0.4743, 0.4312, 0.3734]], "relaxed_in": "r²SCAN+rVV10", "starting_structure": "a measured one from the Crystallography Open Database"}, "ground_state": {"method": "r²SCAN+rVV10", "program": "dft", "energy_above_hull_meV_per_atom": 6, "magnetic_order": "antiferromagnetic"}, "notes_on_the_results": {"notes": ["In the calculated order, spins are parallel out to 4.94 Å, and opposed in all of the Mn–Mn pairs at 5.48 Å and in all at 6.53 Å. The real crystal's pattern can be another.", "It isn't an altermagnet, since a translation takes one spin's atoms to the other's, which makes the two spins' bands the same at every k-point. None of the orders that were searched is one."]}}